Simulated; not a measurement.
{"formula": "C2H8I2N4S2", "space_group": "C2/c", "property": "spin–orbit splittings at the band edges", "method": {"name": "r²SCAN with spin–orbit coupling", "program": "dft", "known_error": "In our tests on 11 semiconductors with no atom heavier than tellurium, r²SCAN's split-off energies were typically 5% under the measured ones (in Carrier and Wei, arXiv:cond-mat/0403409), while its gaps are usually too narrow, and its spin splittings have had only one test against measurement (Sakano et al., arXiv:1205.3005)."}, "notes": ["The bands, and so the gap, were made self-consistent with spin–orbit coupling, with no atom moved.", "The crystal has an inversion, which with time reversal keeps every level twofold, so no band's spins are split.", "Coordinates of k are in the reciprocal axes of the conventional cell.", "The remaining notes are on the crystal's structure and ground state.", "In a crystal of molecules, the gap in r²SCAN+rVV10 was typically 35 to 45% narrower than by G₀W₀ in our tests."], "caution": "The crystal's structure or ground state is in some doubt; see the notes after the results.", "values": {"r²SCAN_gap_without_the_coupling_eV": 2.48, "r²SCAN_gap_with_the_coupling_eV": 2.39, "valence_top_at": "Γ", "conduction_bottom_at": "zone-boundary point k = (1, 0, 0)", "valence_spin_splitting_meV": 0, "valence_spin_splitting_coefficient_α_eV_Å": 0, "conduction_spin_splitting_meV": 0, "conduction_spin_splitting_coefficient_α_eV_Å": 0}, "structure": {"cell": {"a": 21.736, "b": 5.201, "c": 9.669, "beta": 113.52}, "sites": [["C", "8f", 0.129, 0.0688, 0.6439], ["H", "8f", 0.053, -0.0281, 0.9359], ["H", "8f", 0.059, 0.2134, 0.0665], ["H", "8f", 0.1193, 0.3867, 0.5148], ["H", "8f", 0.1872, 0.39, 0.69], ["N", "8f", 0.0775, 0.051, 0.0397], ["N", "8f", 0.1471, 0.2982, 0.614], ["S", "8f", 0.1713, 0.0938, 0.3107], ["I", "4c", 0.25, 0.25, 0], ["I", "4e", 0, 0.463, 0.25]], "relaxed_in": "r²SCAN+rVV10", "starting_structure": "a measured one from the Crystallography Open Database"}, "ground_state": {"method": "r²SCAN+rVV10", "program": "dft", "energy_above_hull_meV_per_atom": 88, "magnetic_order": "none"}, "notes_on_the_results": {"notes": ["Without the coupling, neither edge is a threefold level that lies clear of the other bands, so no split-off energy is given.", "The remaining notes are on the crystal's structure and ground state.", "Learned potentials relaxed some other structures of this formula and put them higher, and DFT didn't calculate them, so one may still be lower."]}, "run_times": {"this_property": ["r²SCAN single point (36 atoms, 24 k-points): 9 s on 4 vCPUs (Intel Xeon).", "r²SCAN single point (36 atoms, 80 k-points): 14 s on 16 vCPUs (Intel Xeon).", "r²SCAN single point with band energies, 2 runs (36 atoms, 24 k-points): 10 s (bands at 21 k-points) and 21 s (bands at 74 k-points) on 16 vCPUs (Intel Xeon).", "r²SCAN+SOC single point with band energies (36 atoms, 24 k-points, with a search for the band edges over many further k-points): 39 s on 16 vCPUs (Intel Xeon).", "Together these used 23 vCPU-minutes."]}}